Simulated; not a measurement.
{"formula": "AgAl3As2Te2", "space_group": "P-4m2", "property": "point defect", "of": {"defect": "F on Te's site"}, "method": {"name": "HSE06 supercell at one k-point, with the atoms held where r²SCAN+rVV10 left them after a search in PBEsol, and corrected for its size", "program": "VASP 6.6.1, with our DFT code for the band gap and the permittivities, and pydefect 0.10.1 for the correction"}, "notes": ["Charges from +1 to −1 were calculated, in a supercell of 64 atoms whose images lie 11.7 Å apart. There, at one mean-value k-point, away from Γ, VASP relaxed twelve defect structures with PBEsol, and then, with r²SCAN+rVV10, the best at each charge that the defect held. A relaxation stops, often at its first step in the second functional, once it is predicted to gain under 4 meV more in the first or 8 meV in the second, and that gain is counted. One that runs out of steps may have up to 50 meV left. The size correction (after Kumagai and Oba) uses a static permittivity of 9.8.", "Only the nearest neighbours are listed, so longer bonds may be left out.", "The remaining notes are on the crystal's structure and ground state.", "r²SCAN+rVV10 puts Cu's and Ag's filled d levels too high, so such a compound's gap is typically 0.6 to 1.1 eV too narrow, and can close."], "values": {"host_band_gap_eV": 1.53, "stable_charges": [1, -1], "transition_levels": [{"charges": "+1/-1", "above_valence_band_eV": 0.63, "below_conduction_band_eV": 0.9}]}, "structure": {"cell": {"a": 4.123, "c": 12.369}, "sites": [["Ag", "1a", 0, 0, 0], ["Al", "1d", 0, 0, 0.5], ["Al", "2f", 0.5, 0.5, 0.2775], ["As", "2g", 0, 0.5, 0.3886], ["Te", "2g", 0, 0.5, 0.8522]], "relaxed_in": "r²SCAN+rVV10", "starting_structure": "a calculated one, made by putting other elements into a structure from the Materials Project or the Crystallography Open Database and relaxing it with the learned potential PET-OMat"}, "ground_state": {"method": "r²SCAN+rVV10", "program": "our DFT code", "energy_above_hull_meV_per_atom": 32, "magnetic_order": "none"}, "notes_on_the_results": {"notes": ["VASP then ran HSE06 on two of the defect's structures and on the perfect cell, with the atoms held. Those are the states that were stable in r²SCAN or might become so, and the hybrid hasn't tested any other charge. The valence-band top is the perfect cell's highest level, moved by r²SCAN's step from its k-point to the true top, and the gap of 1.5 eV is HSE06's by our DFT code. These values leave out spin–orbit coupling, which narrows the ground state's gap by 0.03 eV.", "As the Fermi level rises through the gap, the defect's charge goes from +1 to −1. (+1/−1) lies 0.63 eV above the valence-band top and 0.90 eV below the conduction-band bottom. It takes more than one electron at once (negative U), and there the charge 0 lies 0.54 eV higher by a hydrogen-like estimate.", "Counting from the valence-band top, the study from r²SCAN+rVV10's energies, in the same gap, has (+1/−1) at 0.48 eV.", "At a charge of +1, it has 2 Al at 1.87 Å, where Te had 2 Al at 2.61 Å and 2 Ag at 2.76 Å (of which 2 Ag are now 4.81 to 5.03 Å away), and lies 1.2 Å off the site, and 2 Ag atoms have moved 1.2 to 1.4 Å away from the defect's site. At a charge of −1, it has 2 Al at 1.77 to 1.94 Å, where Te had 2 Al at 2.61 Å and 2 Ag at 2.76 Å (of which 2 Ag are now 3.24 Å away), and lies 1.6 Å off the site, and 2 Ag atoms have moved 1.5 Å off their sites."], "on_the_method": {"known_error": "Twenty donors' levels were 0.13 eV from measured ones on average, but the eight deeper than 0.1 eV were 0.3 off and the worst 1.2."}}, "run_times": {"this_property": ["Our DFT code, r²SCAN single point, 2 runs (8 atoms): 10 s (50 k-points) and 10 s (243 k-points) on 4 vCPUs.", "Our DFT code, r²SCAN single point with band energies, 2 runs (8 atoms, 50 k-points): 9 s (bands at 10 k-points) and 12 s (bands at 42 k-points) on 4 vCPUs (AMD EPYC).", "Our DFT code, HSE06 single point with band energies (8 atoms, 147 k-points, bands at 3 k-points): 1.8 min on 16 vCPUs (AMD EPYC).", "Our DFT code, r²SCAN single point with band energies (8 atoms, 147 k-points, bands at 4 k-points): 8 s on 4 vCPUs (AMD EPYC).", "Our DFT code, r²SCAN DFPT Γ-point phonons, permittivity and Born charges with their ground state (8 atoms, 128 k-points, 432-point k-mesh for the density and further k-points of its own for the field's response): 54 s on 16 vCPUs (AMD EPYC).", "pydefect, finite-size charge corrections, 13 runs: 2 to 3 s each on 4 vCPUs (AMD EPYC), summing to 32 s.", "Its runs, timed or not, include those on the perfect crystal, and the semilocal search for the defect's structures."]}}